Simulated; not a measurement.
{"formula": "Y2O3", "space_group": "Ia-3", "property": "the elastic constants, and the bulk, shear and Young's moduli", "method": {"name": "small strains, starting from the crystal as relaxed in PBE", "program": "our DFT code", "run_in": "PBE", "as_run": ["Our DFT code strained the relaxed crystal, in PBE."], "in_general": "The cell is strained slightly along each independent direction, its atoms are relaxed, and the elastic constants are read from the stresses, in the ground state's own method and magnetic order. The moduli are Hill's means for a dense polycrystal at 0 K. They say how a perfect crystal gives at first, and nothing of when it yields or breaks. Our DFT code, VASP or ABINIT gives the forces and stresses, and our own scripts fit the constants to them. Outside our DFT code they also relax the atoms, and they correct VASP's stress for its cutoff."}, "notes": ["Our DFT code strained the relaxed crystal, in PBE."], "structure": {"cell": {"a": 10.657}, "sites": [["Y", "8a", 0, 0, 0], ["Y", "24d", 0.2826, 0, 0.25], ["O", "48e", 0.0983, 0.1409, 0.6298]], "relaxed_in": "PBE", "starting_structure": "a measured one from the Crystallography Open Database"}, "values": {"bulk_modulus_in_GPa": 138, "shear_modulus_in_GPa": 63, "Young's_modulus_in_GPa": 163}, "notes_on_the_results": {"notes": ["Elastic constants in GPa (atoms relaxed under strains of about 1%): C₁₁ = 209, C₁₂ = 103, C₄₄ = 69.9.", "A polycrystal, by Hill's mean: bulk modulus 138 GPa, shear modulus 62.6 GPa, Young's modulus 163 GPa, Poisson's ratio 0.30."]}, "run_times": {"this_calculation": ["Our DFT code, PBE relaxation in a fixed cell for the elastic constants, 3 runs (40 atoms, 32 k-points): from 13 s (3 steps) to 47 s (5 steps) on 16 vCPUs (AMD EPYC), summing to 1.7 min."]}}